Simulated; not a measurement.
{"formula": "Cu2HfS3", "space_group": "P2_1/m", "property": "relaxed structure and formation energy", "method": {"name": "r²SCAN+rVV10", "program": "dft", "known_error": "On layered crystals in our tests, it missed measured formation enthalpies by 0.08 eV per atom and volumes by 1.9% on average. Its competing phases and elements may have used any of our builds. Put on one zero, their energies agreed within 0.13 meV per atom in nine of ten, but about one magnetic run in fifty ended in another state."}, "notes": ["A learned potential took the relaxation's first steps, and DFT finished it. No distortion of lower symmetry was looked for, except any that an order of spins or orbitals brings, so the crystal may be unstable against one.", "The values with spin–orbit coupling rest on a further run, with no atom moved. All the others leave it out.", "The hull is built from a list of measured and predicted phases of these elements, in the same method. Most of those were relaxed by a learned potential and then loosely by DFT, which in a few left the potential's cell as it was.", "In our tests the cohesive energies of 22 transition metals missed by 0.4 eV per atom on average, and a compound carries its elements' errors in proportion.", "A label such as Cu1 counts that element's sites, in the structure's order.", "The formation energy is relative to fcc Cu, hcp Hf and orthorhombic S₈.", "r²SCAN+rVV10 puts Cu's and Ag's filled d levels too high, so such a compound's gap is typically 0.6 to 1.1 eV too narrow, and can close."], "values": {"formation_energy_eV_per_atom": -0.929, "energy_above_hull_meV_per_atom": 93, "cohesive_energy_eV_per_atom": 4.96, "band_gap_eV": 0.81, "gap_is_direct": false, "least_direct_gap_eV": 0.85, "density_g_per_cm3": 5.84, "volume_Å3_per_atom": 19.04, "magnetic_order": "none", "formation_energy_with_spin_orbit_eV_per_atom": -0.927, "band_gap_with_spin_orbit_eV": 0.81, "least_direct_gap_with_spin_orbit_eV": 0.84, "dimensions_of_bonding": 2, "is_polar": false, "nearest_neighbours_Å": {"Cu–S": 2.33, "Hf–S": 2.37}, "neighbours": {"Cu1": "4 S (3 at 2.33 and 1 at 2.55 Å), 2 Cu at 2.74 Å and 3 Hf (1 at 2.84 and 2 at 2.92 Å) [CuS₄ tetrahedron, angles 91 to 120°]", "Cu2": "4 S (2 at 2.33, 1 at 2.34 and 1 at 2.35 Å), 2 Cu at 2.57 Å and 2 Hf at 2.84 Å [CuS₄ tetrahedron, angles 102 to 113°]", "Hf": "5 S (1 at 2.37, 2 at 2.52 and 2 at 2.63 Å) and 5 Cu (3 at 2.84 and 2 at 2.92 Å)", "S1": "3 Cu (2 at 2.33 and 1 at 2.34 Å) and 1 Hf at 2.37 Å", "S2": "3 Cu (2 at 2.33 and 1 at 2.55 Å) and 2 Hf at 2.63 Å", "S3": "2 Cu at 2.33 and 2.35 Å and 2 Hf at 2.52 Å"}, "shortest_distances_of_other_pairs_Å": {"Hf–Hf": 3.62}, "lowest_mixture_of_other_formulas": [{"formula": "Cu4Hf7S16", "space_group": "R3m", "share_of_atoms": 0.643, "formation_energy_eV_per_atom": -1.466, "structure_is_by_analogy": true}, {"formula": "Cu3S2", "space_group": "P-42_1m", "share_of_atoms": 0.298, "formation_energy_eV_per_atom": -0.267, "structure_is_by_analogy": true}, {"formula": "Cu", "share_of_atoms": 0.059}], "energy_above_that_mixture_meV_per_atom": 93}, "structure": {"cell": {"a": 6.65, "b": 3.616, "c": 9.596, "beta": 98.03}, "sites": [["Cu", "2e", 0.0789, 0.25, 0.4152], ["Cu", "2e", 0.5926, 0.25, 0.08], ["Hf", "2e", 0.2455, 0.25, 0.7043], ["S", "2e", 0.575, 0.25, 0.8349], ["S", "2e", 0.727, 0.25, 0.4915], ["S", "2e", 0.9363, 0.25, 0.1788]], "relaxed_in": "r²SCAN+rVV10", "before_relaxation": {"source": "a calculated one from the Alexandria database", "space_group": "P2_1/m", "cell": {"a": 7.176, "b": 3.635, "c": 10.016, "beta": 102.51}, "sites": [["Cu", "2e", 0.0672, 0.25, 0.4218], ["Cu", "2e", 0.5908, 0.25, 0.0819], ["Hf", "2e", 0.2455, 0.25, 0.7043], ["S", "2e", 0.5621, 0.25, 0.8404], ["S", "2e", 0.7376, 0.25, 0.4857], ["S", "2e", 0.9197, 0.25, 0.1884]]}}, "notes_on_the_results": {"notes": ["Through its 4 S, Cu1 shares edges with 2 Cu and 3 Hf, and corners with 3 Cu (Cu–S–Cu 102 to 129°) and 2 Hf. Through its 4 S, Cu2 shares edges with 2 Cu and 2 Hf, and corners with 3 Cu (Cu–S–Cu 102 to 129°) and 1 Hf. Through its 5 S, Hf shares edges with 5 Cu and 2 Hf, and corners with 3 Cu.", "The strongest bonds, judged by their lengths, form layers, and the shortest contact between those is S–S at 3.54 Å.", "Another structure of this formula, one built by analogy with a form of Tl₂ZrS₃, in space group P2_1/m too but with its atoms arranged differently, lies 91 meV per atom below the crystal. That structure has a formation energy of −1.020 eV per atom and 18.7 Å³ per atom, and is listed with 12 atoms in its primitive cell. On its own mesh of k-points, that structure's gap is 0.7 eV in r²SCAN+rVV10 (a full calculation, which looks between those k-points, may find it up to 1 eV narrower, or closed).", "No moments survive from a start with parallel spins.", "The band gap is indirect, from the zone-boundary point k = (0.5, 0, 0) to a point near k = (0.19, 0, −0.41). The least direct gap lies at a point near k = (0.19, 0, −0.41). Here k is in the reciprocal axes of the conventional cell."]}, "run_times": {"relaxation_and_ground_state": ["The learned potential PET-MAD, first guess at the structure, which DFT may not use (12 atoms): 13 s on 4 vCPUs (AMD EPYC).", "r²SCAN+rVV10 single point, 2 runs (12 atoms, 48 k-points): 8 s and 20 s (spin-polarised) on 4 vCPUs (AMD EPYC).", "r²SCAN+rVV10 single point (12 atoms, 192 k-points): 10 s on 16 vCPUs (AMD EPYC).", "r²SCAN+rVV10 relaxation, 3 runs (12 atoms): from 10 s (168 k-points, 2 steps) to 17 s (84 k-points, 9 steps) on 16 vCPUs (AMD EPYC), summing to 38 s.", "r²SCAN+rVV10 single point with band energies, 2 runs (12 atoms, 100 k-points): 8 s (bands at 17 k-points) and 13 s (bands at 182 k-points) on 16 vCPUs (AMD EPYC).", "r²SCAN+rVV10+SOC single point with band energies (12 atoms, 48 k-points, bands at 14 k-points): 14 s on 16 vCPUs (AMD EPYC).", "Together these used 25 vCPU-minutes."]}}